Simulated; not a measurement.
{"film": "amorphous In–Zn oxide (In:Zn = 5:1)", "defect": "an oxygen vacancy", "method": "Plane-wave PAW DFT in VASP 6.6.1, with the potentials In_d, Ga_d_GW, Zn, O and H, at 450 eV, in a periodic amorphous cell of about 72 metal atoms, made self-consistent at the one k-point (¼, ¼, ¼). Each run begins with a rough one in PBEsol, which in a charged cell gives a BRMIX warning, as it starts from neutral atoms. Every run is a single point at a structure that r²SCAN relaxed in our DFT code, in a cell that a learned potential had quenched. A defect's structure is a minimum from a search about one site. It needn't be the lowest there, nor its charge the stable one. The cell has one defect for about 100 O, and a uniform background cancels any charge. Its O are matched to the perfect film's by the least movement, which also names any vacant site, and a distance from the defect is from the nearest of that site and its H. r²SCAN and LAK are meta-GGAs, and HSE06 is a screened hybrid. A quadrupole coupling, as NMR sees it, is C_Q = eQV_zz/h, where V_zz is the largest principal value in size of the electric field gradient at the nucleus, with the atoms at rest and no spin. η is that tensor's asymmetry, from 0 to 1, and near 1 the sign of C_Q means little. Q is 2.85783 for ²H, −25.58 for ¹⁷O, 772 for ¹¹⁵In, 107 for ⁷¹Ga and 122 for ⁶⁷Zn, in mb (Pyykkö, Mol. Phys. 116, 1328, 2018), the last good to 8%. The cores are frozen, so their polarisation is left out. The atoms described are any H, any hydroxyl's O, the nearest metal to any H on metal and, where electrons are trapped, the nearby metal or pair of metals whose spheres gain most s electrons in r²SCAN. Beside an H, those must also match the metals that hold the electrons in our DFT code. If that leaves no O or no metal, the most changed one is added, which is that within 4 Å whose 1s level the defect moves most, up or down. In, Ga and Zn count as bonded to O within 2.65, 2.35 and 2.5 Å, and to H within 2.45, 2.2 and 2.25, and H to O within 1.3.", "film's_making": "The film is modelled by 7 cubic, periodic and stoichiometric cells of 174 atoms, with no surface and no hydrogen of their own. A learned potential cooled each from a melt, at 30 K/ps from 1,900 to 700 K, at no pressure. Most compositions were cooled more slowly, but those like this one then tend to crystallise. 1 more of this film's cells was dropped for beginning to crystallise. r²SCAN relaxed the cells to zero pressure, though a cube keeps a shear stress of about 1 GPa, and aged them: it put a vacancy (neutral, and +2) or a proton at each O, or a hydride beside each metal atom, relaxed, undid that and relaxed again, and kept any form that was over 0.04 eV lower with no O–O or metal–metal bond. A wider search can still find lower ones. A sputtered or ALD film isn't made so, and its structure may differ.", "known_errors": "Against PySCF's r²SCAN with all electrons in 11 small molecules, the gradients at In, Ga and Zn were on average 10 to 12% too small with the usual potentials, and 2 to 4% with semicore ones, which free the next s and p shells. With either they were about 4% too small at O, and 3% too large at H. In four cells of amorphous InGaZnO₄, semicore potentials raised In's by 10%, Ga's by 9% and Zn's by 4%. No value here is corrected for that. In five defects' cells with the usual potentials, a cutoff of 600 eV or four k-points moved an element's in r²SCAN by under 1% on average. No larger cell was tried, and no second code has repeated a film.", "lab_check": "Against seven measured couplings of Zn, Ga and O in crystalline oxides and hydroxides, r²SCAN's median miss was 20%, which misses our bar of 15%, LAK's 20% and HSE06's 18%. r²SCAN's were 20 to 26% too small at three Ga, 43% at the one Zn, and up to 17% too large at three O. With semicore potentials, which we tried afterwards, its median miss was 18%. We found none at In or H, or in a film.", "series": "Quadrupole couplings: oxygen vacancies in amorphous In–Zn oxide (In:Zn = 5:1)", "cell": {"name": "cell 5, site 113", "atoms_with_no_defect": "In60 Zn12 O102", "side_Å": 13.24, "film's_density_g/cm³": 6.63}, "charge": "0", "metals_about_the_vacant_site_in_the_perfect_film": "In3", "atoms_within_4_Å_of_the_defect_or_described_below,_by_their_numbers_in_this_cell,_xyz_in_Å": "the vacant site: 0.00 0.00 0.00; In 50: -0.01 0.48 1.75; In 37: -0.20 -1.62 -0.94; In 1: -1.91 0.91 -0.55; O 116: -0.82 2.30 0.65; O 168: 1.95 -1.82 -0.67; O 76: -0.80 -2.56 0.84; O 85: 0.16 1.97 -2.07; O 156: -2.28 -1.01 -1.58; O 74: 0.13 -0.67 -2.96; O 109: -3.20 -0.24 0.76; O 99: 1.71 1.53 2.45; Zn 68: -2.25 -1.73 1.79; Zn 62: 3.46 -0.76 0.16; In 31: 0.45 3.48 -0.72; O 145: -1.78 0.99 3.00; In 13: 1.45 0.86 -3.21; O 130: 0.60 -0.63 3.61; Zn 65: 2.11 -2.97 0.96; O 120: 3.07 -1.36 1.98; O 172: -2.75 1.62 -2.30; O 131: -0.22 -3.28 -2.26", "about_this_form": ["In r²SCAN this form's highest filled level lies over the conduction edge or within 0.3 eV of it, so in a larger cell the band may take its electrons.", "The perfect film here is a lower form of the cell, to which the search for this defect led.", "The film doesn't go back once this defect is undone, so its changes include a lasting rearrangement."], "nuclei": [{"nucleus": "¹⁷O of atom 168", "is": "the most changed O within 4 Å", "neighbours_(and_how_many_O_each_metal_has)": "Zn at 2.00 Å (5 O), Zn at 2.02 Å (4 O), Zn at 2.16 Å (5 O), In at 2.18 Å (5 O)", "from_the_defect_Å": 2.75, "in_the_perfect_film": "Zn at 1.95 Å (5 O), Zn at 2.04 Å (5 O), In at 2.18 Å (5 O), In at 2.24 Å (6 O)", "moved_from_there_Å": 0.43, "in_the_perfect_film_in_r²SCAN": {"C_Q_MHz": -2.63, "η": 0.57}, "C_Q_MHz": {"r²SCAN": -2.12, "LAK": -2.01, "HSE06": -2.27}, "η": {"r²SCAN": 0.9, "LAK": 0.9, "HSE06": 0.84}}, {"nucleus": "¹¹⁵In of atom 50", "is": "a metal with a share of the trapped electrons", "neighbours": "O at 2.13, 2.22, 2.25 and 2.27 Å; nearest metal In at 3.02 Å", "from_the_defect_Å": 1.81, "in_the_perfect_film": "O at 2.04, 2.08, 2.15, 2.20 and 2.22 Å; nearest metal In at 3.10 Å", "moved_from_there_Å": 0.26, "s_electrons_gained_in_r²SCAN": 0.12, "in_the_perfect_film_in_r²SCAN": {"C_Q_MHz": -174, "η": 0.9}, "C_Q_MHz": {"r²SCAN": -147, "LAK": -158, "HSE06": -162}, "η": {"r²SCAN": 0.38, "LAK": 0.26, "HSE06": 0.29}}, {"nucleus": "¹¹⁵In of atom 1", "is": "a metal with a share of the trapped electrons", "neighbours": "O at 2.06, 2.13, 2.16 and 2.21 Å; nearest metal In at 3.02 Å", "from_the_defect_Å": 2.19, "in_the_perfect_film": "O at 2.06, 2.11, 2.17, 2.18 and 2.25 Å; nearest metal In at 3.10 Å", "moved_from_there_Å": 0.1, "s_electrons_gained_in_r²SCAN": 0.05, "in_the_perfect_film_in_r²SCAN": {"C_Q_MHz": -238, "η": 0.69}, "C_Q_MHz": {"r²SCAN": 324, "LAK": 315, "HSE06": 338}, "η": {"r²SCAN": 0.46, "LAK": 0.47, "HSE06": 0.47}}], "other_atoms_within_4_Å": {"columns": "the atom (and its neighbours), its distance from the defect in Å, C_Q in MHz in the perfect film in r²SCAN, the same here in r²SCAN, LAK and HSE06, and η here in r²SCAN", "rows": ["In 37 (5 O, was 6 O) 1.88 -214 -118 -114 -126 0.44", "O 116 (In3Zn) 2.52 1.84 -2.35 -2.21 -2.42 0.65", "O 76 (In2Zn) 2.81 4.30 4.25 3.93 4.50 0.39", "O 85 (In3) 2.87 3.76 2.81 2.65 3.04 0.99", "O 156 (In4) 2.95 -2.57 -2.87 -2.73 -2.91 0.71", "O 74 (In4) 3.04 -2.16 -1.97 -1.85 -2.11 0.72", "O 109 (In3Zn) 3.29 -3.06 -3.11 -3.09 -3.18 0.50", "O 99 (In4) 3.35 2.89 3.01 2.88 3.04 0.26", "Zn 68 (4 O) 3.36 14.5 14.1 14.5 14.4 0.60", "Zn 62 (4 O) 3.55 -28.3 37.7 38.4 37.9 0.11", "In 31 (6 O) 3.58 -298 -271 -269 -283 0.63", "O 145 (In3) 3.63 3.69 3.26 3.01 3.52 0.38", "In 13 (4 O) 3.63 262 270 265 284 0.70", "O 130 (In3Zn) 3.71 1.99 1.90 1.79 2.02 0.04", "Zn 65 (5 O) 3.77 -23.0 -20.7 -21.1 -21.6 0.35", "O 120 (In2Zn2) 3.90 2.15 3.45 3.23 3.64 0.38", "O 172 (In4) 3.94 -3.24 -2.95 -2.78 -3.07 0.64", "O 131 (In3Zn) 3.99 -2.05 -2.72 -2.57 -2.87 0.92"]}, "run_times": ["r²SCAN ground state, with core levels and field gradients, in VASP, 2 runs (173 to 174 atoms): 522 to 1,747 s each on 16 vCPUs (Intel Xeon).", "LAK ground state, with core levels and field gradients, in VASP (173 atoms): 424 s on 16 vCPUs (Intel Xeon).", "HSE06 ground state, with core levels and field gradients, in VASP (173 atoms): 2,497 s on 16 vCPUs (AMD EPYC)."]}